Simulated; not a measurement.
{"formula": "GaCrF4", "space_group": "C2/c", "property": "relaxed structure and formation energy", "method": {"name": "r²SCAN+U (U = 1 eV on Cr)", "program": "dft", "known_error": "On oxides and halides with a U in our tests, it missed measured formation enthalpies by 0.03 eV per atom and volumes by 1% on average. Its competing phases and elements may have used any of our builds. Put on one zero, their energies agreed within 0.13 meV per atom in nine of ten, but about one magnetic run in fifty ended in another state."}, "notes": ["A learned potential took the relaxation's first steps, and DFT finished it. No distortion of lower symmetry was looked for, except any that an order of spins or orbitals brings, so the crystal may be unstable against one.", "The hull is built from a list of measured and predicted phases of these elements, in the same method. Most of those were relaxed by a learned potential and then loosely by DFT, which in a few left the potential's cell as it was.", "The energies of the metals with a U, and of O₂, F₂ and Cl₂, each have a shift that is fitted to measured formation enthalpies.", "In our tests on fluorides of Cr and Co, the method favoured the metal's higher valence by about 0.2 eV per metal atom, which bears on the energy above the hull.", "A label such as F1 counts that element's sites, in the structure's order.", "The formation energy is relative to α-Ga, Cr's fitted energy and F₂'s fitted energy.", "Our list of phases has no other structure of this formula, so none was compared.", "In our tests on five chlorides and bromides, the gap in r²SCAN with a U was up to 1.5 eV too narrow. We have tested no fluoride, whose gap may be several eV too narrow.", "r²SCAN+U can choose the wrong magnetic order, or give one to a crystal that really has none."], "values": {"formation_energy_eV_per_atom": -2.583, "energy_above_hull_meV_per_atom": 95, "band_gap_eV": 1.78, "gap_is_direct": true, "least_direct_gap_eV": 1.78, "density_g_per_cm3": 4.08, "volume_Å3_per_atom": 13.41, "magnetic_order": "antiferromagnetic", "kind_of_order_is_decided_in_this_method": true, "net_moment_μB_per_formula_unit": 0.0, "dimensions_of_bonding": 3, "is_polar": false, "nearest_neighbours_Å": {"Cr–F": 1.9, "Ga–F": 2.22}, "neighbours": {"Ga": "4 F (2 at 2.22 and 2 at 2.57 Å, the nearest two 81° apart) [GaF₄, all to one side, with angles of 73, 81, 82 and 148°]", "Cr": "6 F (2 at 1.90 and 4 at 1.93 Å) [CrF₆ octahedron]", "F1": "1 Cr at 1.90 Å and 2 Ga at 2.22 and 2.57 Å", "F2": "2 Cr at 1.93 Å (141° apart)"}, "shortest_distances_of_other_pairs_Å": {"Ga–Ga": 3.61, "Cr–Cr": 3.64, "Ga–Cr": 3.8}, "lowest_mixture_of_other_formulas": [{"formula": "CrF3", "space_group": "R-3c", "share_of_atoms": 0.667, "formation_energy_eV_per_atom": -3.044, "structure_is_from": "the Materials Project"}, {"formula": "GaF3", "space_group": "R-3c", "share_of_atoms": 0.222, "formation_energy_eV_per_atom": -2.918, "structure_is_from": "the Materials Project"}, {"formula": "Ga", "share_of_atoms": 0.111}], "energy_above_that_mixture_meV_per_atom": 95}, "structure": {"cell": {"a": 12.758, "b": 4.884, "c": 5.392, "beta": 106.61}, "sites": [["Ga", "4e", 0, 0.2454, 0.25], ["Cr", "4c", 0.25, 0.25, 0], ["F", "8f", 0.107, 0.1007, 0.9345], ["F", "8f", 0.2056, 0.446, 0.6756]], "relaxed_in": "r²SCAN+U (U = 1 eV on Cr)", "before_relaxation": {"source": "a calculated one from the Alexandria database", "space_group": "C2/c", "cell": {"a": 12.969, "b": 5.011, "c": 5.527, "beta": 105.43}, "sites": [["Ga", "4e", 0, 0.2418, 0.25], ["Cr", "4c", 0.25, 0.25, 0], ["F", "8f", 0.1071, 0.1056, 0.9394], ["F", "8f", 0.2049, 0.4554, 0.6852]]}}, "notes_on_the_results": {"notes": ["Through its 4 F, Ga shares edges with 2 Ga, and corners with 4 Cr. Through its 6 F, Cr shares corners with 4 Ga and 4 Cr (Cr–F–Cr 141°).", "Occupations of the d shells' natural orbitals, out of 1 for each spin, with U = 1 eV on Cr: Cr, majority 0.98 × 2, 0.97, 0.26, 0.22 and minority 0.21, 0.18, 0.09 × 2, 0.08.", "The band gap is direct, at Γ."]}, "run_times": {"relaxation_and_ground_state": ["The learned potential PET-OMat, first guess at the structure, which DFT may not use (12 atoms): 8 s on 4 vCPUs (Intel Xeon).", "r²SCAN+U single point, 11 runs: from 9 s (12 atoms, 60 k-points, light settings) to 20 s (24 atoms, 30 k-points, spin-polarised, light settings) on 4 vCPUs (AMD EPYC), summing to 2.5 min.", "r²SCAN+U single point, 5 runs (spin-polarised): from 8 s (24 atoms, 32 k-points, light settings) to 14 s (12 atoms, 240 k-points) on 16 vCPUs (AMD EPYC), summing to 55 s.", "r²SCAN+U relaxation (12 atoms, 60 k-points, spin-polarised, 8 steps): 15 s on 16 vCPUs (AMD EPYC).", "r²SCAN+U single point with band energies, 3 runs (12 atoms, 240 k-points, spin-polarised): from 12 s (bands at 17 k-points) to 25 s (bands at 235 k-points) on 16 vCPUs (AMD EPYC), summing to 52 s.", "Together these used 43 vCPU-minutes."]}}